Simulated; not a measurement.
{"formula": "Sr3Ga2Ge2", "space_group": "Immm", "property": "optical response and colour of a metal", "method": {"name": "r²SCAN", "program": "dft", "known_error": "In our tests on 21 metals, its reflectance near 633 nm missed the measured one by 4 percentage points in the median, but by 19 to 28 in copper, TiN and AuAl₂, and in an earlier test by 38 in VN."}, "notes": ["The spectrum is that of independent particles, without local fields or spin–orbit coupling. The free electrons' damping isn't calculated, but taken as 0.1 eV. The transitions between bands are smeared by 0.1 eV, and their lifetimes, which would smooth peaks and dips, are left out.", "A reflectance is a flat surface's at normal incidence, and the colour is that of its mirror reflection in daylight. They and ε are means over polarisations. The film is free-standing and has that mean ε, and the sunlight is AM1.5G. The sphere is far smaller than the wavelength, and a value for a range is a mean over photon energy.", "The lowest plasmon is taken as the first energy at which ε₁ rises through zero with an ε₂ under 2, or under 5 if that zero is sharp. The strongest peak of energy loss can lie far higher."], "structure": {"cell": {"a": 4.211, "b": 4.803, "c": 19.002}, "sites": [["Sr", "2a", 0, 0, 0], ["Sr", "4j", 0.5, 0, 0.1825], ["Ga", "4i", 0, 0, 0.4359], ["Ge", "4j", 0.5, 0, 0.3605]], "relaxed_in": "r²SCAN", "starting_structure": "a calculated one, made by putting other elements into a structure from the Materials Project or the Crystallography Open Database and relaxing it with the learned potential PET-OMat"}, "values": {"unscreened_plasma_energy_of_free_electrons_eV": 2.44, "least_unscreened_plasma_energy_over_polarisations_eV": 0.98, "polarisation_of_plasmon_and_onset": "along a", "lowest_plasmon_eV": 0.69, "interband_onset_eV": 0.62, "width_of_clear_window_above_plasmon_eV": 0.0, "reflectance_percent": {"450 nm": 48, "550 nm": 43, "633 nm": 41, "650 nm": 41}, "permittivity_at_633_nm": {"ε1": 11, "ε2": 14}, "interband_ε2": {"0.5 eV": 3.3, "0.75 eV": 3.3, "1 eV": 10, "1.25 eV": 12, "1.5 eV": 11, "2 eV": 14, "3 eV": 12, "5 eV": 6.9}, "colour_CIELAB": {"L*": 72, "a*": -1, "b*": -5, "C*": 5}, "sunlight_absorbed_by_an_opaque_piece_percent": 58, "daylight_through_a_10_nm_film_percent": 28, "width_of_hyperbolic_range_eV": 0.51, "absorption_of_a_small_sphere_in_water_um2_per_um3": {"400 to 700 nm": 11, "700 to 1350 nm": 4.3}, "mean_interband_ε2_from_800_to_2500_nm": 8.1}, "ground_state": {"method": "r²SCAN", "program": "dft", "energy_above_hull_meV_per_atom": 0, "magnetic_order": "none"}, "notes_on_the_results": {"notes": ["The free electrons' plasma energy is 2.44 eV (3.1 along a, 2.7 along b and 1.0 along c). The plasmon is given for light polarised along a, where the crystal conducts best. With the transitions between bands, the lowest plasmon lies at 0.69 eV, where that polarisation's ε₁ rises through zero and ε₂, with the free electrons' part, is 3.9. With such a loss a zero counts only if its width is under a fifth of its energy, and this one's width is 0.12 eV, which depends on the assumed damping. By axis, the lowest plasmons are: 0.69 eV along a, none under 8 eV (a zero at 0.92 eV is too damped) along b and none under 8 eV (a zero at 0.17 eV is too damped) along c.", "Up to 8 eV, the mean ε₂ of the transitions between bands has a local peak of 18 at 2.5 eV. For light polarised along a, the ε₂ of the transitions between bands first reaches 1 at 0.62 eV. It is over 1 at the plasmon, so no clear window, in which it would stay under 1, opens there.", "At 633 nm, by axis, ε is 12 + 18i along a, 10 + 5.5i along b and 11 + 17i along c. Depending on the polarisation, it reflects 47% along a, 31% along b and 46% along c, a contrast of 16 points.", "Between 0.5 and 5 eV, a small sphere of it in water absorbs with its most prominent peak at 0.82 eV, where its cross-section for each volume is 9.9 μm² per μm³ and ε is −3.1 + 3.3i for the polarisation that absorbs most. By 5 eV that cross-section has risen further, to 75. The sphere's plasmon needs ε₁ near −3.5 and a small ε₂.", "From 0.3 eV, the lowest energy that is looked at, to 0.81 eV the crystal is hyperbolic: ε₁ is negative for one polarisation and positive for another, and in both larger in size than ε₂. The loss matters least at 0.38 eV, where ε is −43 + 17i along a, −43 + 28i along b and 19 + 2.6i along c. Its upper end is set by the negative ε₁, and just beyond it ε is −3.1 + 3.3i along b."]}, "run_times": {"this_property": ["r²SCAN single point with independent-particle optics (7 atoms, 320 k-points, 68 empty bands): 15 min on 4 vCPUs (AMD EPYC)."]}}